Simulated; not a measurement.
{"formula": "MnAuGa", "space_group": "P-6m2", "property": "orbital make-up of the electronic states", "method": {"name": "r²SCAN, with Löwdin's projections of the states", "program": "our DFT code", "known_error": "In our tests on 61 crystals, our DFT code and VASP agreed within 0.05 eV on a centre and 1 point on a share nine times in ten, but another choice of orbitals often changes a share by 10 to 60% of itself, and typically moves a centre by 0.1 eV, or by 0.3 for an early metal's d and 0.7 for a metal's p."}, "notes": ["Our DFT code projects the states on free atoms' orbitals, made orthogonal by Löwdin's method, and our own script averages over energy, so counts and shares are approximate.", "A shell's centre is the mean energy of the middle 80% of its filled states, over all its element's atoms, and its marks are the means around their 10% and 90% points. Its count includes its share of the bonds, so a formally empty shell has one too.", "Energies are from the Fermi level, and states are counted down to −12 eV, or −17 for Ga 4s and Ga 4p. A shell may have gaps between its marks, so its centre is a mean and needn't be a level. Weight in a distant band can pull a mark far out, and the centre too.", "Densities of states are of both spins, and are converged to about 5%, except beside narrow peaks and in dips. Those at the Fermi level are averaged over about 0.1 eV, so beside a steep edge they take in its tail.", "The rest of the states lies in shells that aren't named, such as most elements' outer s, or in no orbital, as between the atoms. Most metals' empty p shells aren't projected on, so their neighbours' counts and shares take in part of that weight.", "These states are calculated without spin–orbit coupling, which would split Au 5d.", "The remaining notes are on the crystal's structure and ground state.", "r²SCAN can give a metal moments that are too large, or that the real one lacks, and can choose the wrong order.", "r²SCAN's large moments on Mn made several metals' volumes over 5% too large in our tests."], "values": {"filled_shells": {"Mn 3d": {"electrons_per_atom": 5.5, "centre_eV": -3.44, "lower_mark_eV": -5.2, "upper_mark_eV": -1.6}, "Au 5d": {"electrons_per_atom": 9.6, "centre_eV": -5.42, "lower_mark_eV": -6.6, "upper_mark_eV": -3.5}, "Ga 4s": {"electrons_per_atom": 1.3, "centre_eV": -6.96, "lower_mark_eV": -9.8, "upper_mark_eV": -1.9}, "Ga 4p": {"electrons_per_atom": 2.7, "centre_eV": -3.73, "lower_mark_eV": -7.6, "upper_mark_eV": -0.6}}, "states_at_the_fermi_level_per_eV_per_atom": 0.33, "mean_states_per_eV_per_atom_in_ranges_from_the_fermi_level": {"−1.5 to 0 eV": 0.38, "−0.3 to 0 eV": 0.41, "0 to 0.3 eV": 0.3, "0 to 1.5 eV": 0.47}, "shares_at_the_fermi_level_percent": {"Mn 3d": 38, "Ga 4p": 31, "Au 5d": 8, "Ga 4s": 4, "the rest": 19}, "states_at_the_fermi_level_per_eV_per_atom_of_its_element": {"Mn 3d": 0.38, "Au 5d": 0.075, "Ga 4s": 0.041, "Ga 4p": 0.31}}, "structure": {"cell": {"a": 4.372, "c": 2.993}, "sites": [["Mn", "1a", 0, 0, 0], ["Au", "1d", "1/3", "2/3", 0.5], ["Ga", "1f", "2/3", "1/3", 0.5]], "relaxed_in": "r²SCAN", "starting_structure": "a calculated one from the Alexandria database"}, "ground_state": {"method": "r²SCAN", "program": "our DFT code", "energy_above_hull_meV_per_atom": 41, "magnetic_order": "antiferromagnetic"}, "notes_on_the_results": {"notes": ["Within 1.5 eV of the Fermi level the density of states, per eV and atom and averaged over about 0.1 eV, is highest (0.77) at +1.20 eV. Within 1.5 eV of the Fermi level it is lowest (0.28) at +0.15 eV."]}, "run_times": {"this_property": ["Our DFT code, r²SCAN single point with density of states (12 atoms, 243 k-points, 1,734-point k-mesh for the density of states, spin-polarised): 58 s on 16 vCPUs (Intel Xeon)."]}}